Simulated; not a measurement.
{"formula": "Mo2Rh6Pt", "space_group": "C2/m", "property": "Bader charges", "method": {"name": "r²SCAN, with Bader's analysis of the density", "program": "our DFT code", "known_error": "In our tests on over 100 crystals, our DFT code's and VASP's mean charges of an element differed by 0.01 e in the median, and by about 0.3 e at most, in perchlorates, where our DFT code's match a calculation with all the electrons."}, "notes": ["A Bader charge is not an oxidation state: in a salt it's usually smaller, and in an alloy it also counts how the atoms share the space.", "Our own script averages the atoms' charges, and gives any maximum of the density on a bond between two like atoms of a non-metal or metalloid to those atoms.", "Electrons between the atoms, as in an electride, count as an atom's unless the density has a maximum there.", "The values leave out spin–orbit coupling."], "values": {"mean_charges_e": {"Mo": 1.05, "Rh": -0.25, "Pt": -0.63}, "mean_basin_volumes_Å3": {"Mo": 12.5, "Rh": 14.4, "Pt": 16.5}}, "structure": {"cell": {"a": 8.574, "b": 3.861, "c": 8.122, "beta": 108.04}, "sites": [["Mo", "4i", 0.3257, 0, 0.7721], ["Rh", "4i", 0.0026, 0, 0.6681], ["Rh", "4i", 0.3314, 0, 0.4481], ["Rh", "4i", 0.3326, 0, 0.1132], ["Pt", "2a", 0, 0, 0]], "relaxed_in": "r²SCAN", "starting_structure": "a calculated one from the Alexandria database"}, "ground_state": {"method": "r²SCAN", "program": "our DFT code", "energy_above_hull_meV_per_atom": 58, "magnetic_order": "none"}, "run_times": {"this_property": ["Our DFT code, r²SCAN single point with Bader charges (9 atoms, 675 k-points): 17 s on 16 vCPUs (AMD EPYC)."]}}